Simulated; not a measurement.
{"formula": "Ba2SrTaO6", "space_group": "C2/m", "property": "magnetic moments under pressure", "method": {"name": "r²SCAN, from cells of slightly less and more volume with the shape and atoms relaxed, at 0 K", "program": "dft", "known_error": "In our tests of r²SCAN on three strongly magnetic metals, the net moment's fall with pressure was within 12% of the measured one in two of them, but three times too small in YFe₂, and in 29 crystals whose d ln m/d ln V was 1 or more, another meta-GGA found no magnetic order in half, and typically differed by a factor of two in the rest."}, "notes": ["The values leave out spin–orbit coupling.", "The remaining notes are on the crystal's structure and ground state.", "r²SCAN can give a metal moments that are too large, or that the real one lacks, and can choose the wrong order."], "caution": "Some of these results are doubtful; see the notes after them.", "values": {"log_moment_slope_with_log_volume": 0.26, "hydrostatic_bulk_modulus_GPa": 102}, "structure": {"cell": {"a": 10.536, "b": 6.101, "c": 6.205, "beta": 124.66}, "sites": [["Ba", "4i", 0.2458, 0, 0.7349], ["Sr", "2a", 0, 0, 0], ["Ta", "2d", 0, 0.5, 0.5], ["O", "4i", 0.2792, 0, 0.1965], ["O", "8j", 0.0478, 0.2709, 0.3276]], "relaxed_in": "r²SCAN", "starting_structure": "a calculated one from the Alexandria database"}, "ground_state": {"method": "r²SCAN", "program": "dft", "energy_above_hull_meV_per_atom": 79, "magnetic_order": "ferromagnetic", "kind_of_order_is_decided_in_this_method": false}, "notes_on_the_results": {"notes": ["With 2% less and more volume (steps of 0.02 in ln V), and the shape and atoms relaxed, in the same magnetic order, the pressure changes by +2.13 and −1.94 GPa, which is a bulk modulus of 102 GPa. Each 1% of volume changes a by 0.31%, b by 0.39% and c by 0.23%, and the angles too.", "The integral of the spin density's size, which is 0.12 μB per atom, changes by −0.52% when squeezed and by +0.52% when stretched, so d ln m/d ln V is 0.26. The net moment doesn't change.", "Its elastic constants didn't settle whether the structure is mechanically stable, and these results are for it with its symmetry kept.", "The remaining notes are on the crystal's structure and ground state.", "The magnetic order is undecided, since the lowest states are too close to rank with confidence.", "The crystal's carriers and moments are those of holes in its anions' p bands. A functional without exact exchange spreads such holes too far, and so can a hybrid on the same symmetric structure. A real crystal would probably trap them, on single anions or in bonds between two, and not be a magnetic metal."]}, "run_times": {"this_property": ["r²SCAN relaxation in a fixed cell, 7 runs (10 atoms, 8×8×8 k-mesh, spin-polarised): from 25 s (2 steps) to 44 s (4 steps) on 16 vCPUs, summing to 3.7 min."]}}